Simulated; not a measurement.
{"formula": "In2GeSe", "space_group": "I-42d", "property": "dielectric response", "method": {"name": "r²SCAN perturbation theory for the field, and r²SCAN+rVV10 finite displacements for the vibrations, at 0 K", "program": "dft", "known_error": "In our tests against measurements, in r²SCAN, electronic permittivities were typically 5% off (81 crystals)."}, "caution": "Some of these results are doubtful; see the notes after them.", "values": {"static_permittivity": null, "electronic_permittivity": null, "ionic_permittivity": null, "refractive_index": null, "principal_refractive_indices": null, "birefringence": null, "reflectance_below_the_gap": null, "electronic_polarisability_Å3_per_formula_unit": null, "static_permittivity_tensor": null, "electronic_permittivity_tensor": null, "born_charges_e": null, "infrared_active_frequencies_cm-1": null, "permittivity_that_each_adds": null, "other_optical_frequencies_cm-1": null, "highest_polar_longitudinal_frequency_cm-1": null}, "structure": {"cell": {"a": 6.122, "c": 12.458}, "sites": [["In", "8d", 0.2283, 0.25, 0.125], ["Ge", "4a", 0, 0, 0], ["Se", "4b", 0, 0, 0.5]], "relaxed_in": "r²SCAN+rVV10", "starting_structure": "a calculated one from the Alexandria database"}, "ground_state": {"method": "r²SCAN+rVV10", "program": "dft", "energy_above_hull_meV_per_atom": 15, "magnetic_order": "none"}, "notes_on_the_results": {"notes": ["The numbers that follow are only as calculated, and are too unsure to count as results. In r²SCAN+rVV10 the least direct gap is only 0.22 eV, under our limit of 0.3 eV, below which the response to a field may not be converged.", "Electronic permittivity ε∞, with the ions held: 13.20 in the plane of a and b and 14.18 along c, with a mean of 13.53. Well below the gap and above the vibrations, the mean gives a refractive index of 3.678, and the birefringence is 0.132, with the higher index for a field along c. The least direct gap is only 0.22 eV in r²SCAN, whose gaps are usually too narrow, so the electronic permittivity and the figures that follow from it may be too large. In our tests r²SCAN's ε∞ was 7% above measurement in GaAs, but 29% in Cu₂O, whose band edge has d states.", "Born charges in e, as means over directions: In +2.36, Ge −1.26, Se −3.46.", "Static permittivity, with the ions free and the cell held: 17.3 in the plane of a and b and 18.8 along c, with a mean of 17.8. Of the 4.27 that the ions add to the mean permittivity, 1.24 comes from the vibration at 148 cm⁻¹ (kinetic energy 68% Se and 32% In), 1.17 from that at 161 cm⁻¹ (76% Se and 24% In) and 1.00 from that at 149 cm⁻¹ (81% Se and 11% Ge). The lowest vibration that adds 0.1 or more is at 71 cm⁻¹ (71% In, 18% Ge and 11% Se), and adds 0.15. The polar vibrations' mean frequency, weighted by what each adds and taken over inverse squares, is 149 cm⁻¹.", "Optical vibrations at Γ, without the longitudinal shift, in cm⁻¹: 44* (×2), 57* (×2), 71*, 72, 132, 136, 148, 148*, 149* (×2), 161* (×2), 170, 207* (×2), 221, 240* (×2), 248*. Those marked * are infrared-active. The lowest optical vibration's kinetic energy is 73% In, 14% Se and 13% Ge, and the highest one's 63% Ge and 37% In. With the field that a long polar wave brings, the highest frequency in any direction is 252 cm⁻¹.", "The remaining notes are on the crystal's structure and ground state.", "In r²SCAN+rVV10, a gap as narrow as this crystal's is often half the real one, or less."]}, "run_times": {"this_property": ["r²SCAN+rVV10 finite-difference Γ-point phonons with their ground state (8 atoms, 200 k-points): 6.4 min on 4 vCPUs (Intel Xeon Platinum 8488C).", "r²SCAN DFPT permittivity and Born charges with their ground state (8 atoms, 200 k-points, 10×10×10 k-mesh for the density and further k-points of its own for the field's response): 5.5 min on 4 vCPUs (Intel Xeon Platinum 8488C).", "Together these used 48 vCPU-minutes."]}}